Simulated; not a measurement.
{"formula": "Zr2TiRh2In3", "space_group": "Amm2", "property": "relaxed structure and formation energy", "method": {"name": "r²SCAN", "program": "dft", "known_error": "On alloys and other crystals with few anions or none in our tests, it missed measured formation enthalpies by 0.05 eV per atom and volumes by 1.5% on average. Its competing phases and elements may have used any of our builds. Put on one zero, their energies agreed within 0.13 meV per atom in nine of ten, but about one magnetic run in fifty ended in another state."}, "notes": ["A learned potential took the relaxation's first steps, and DFT finished it. No distortion of lower symmetry was looked for, except any that an order of spins or orbitals brings, so the crystal may be unstable against one.", "The hull is built from a list of measured and predicted phases of these elements, in the same method. Most of those were relaxed by a learned potential and then loosely by DFT, which in a few left the potential's cell as it was.", "In our tests the cohesive energies of 22 transition metals missed by 0.4 eV per atom on average, and a compound carries its elements' errors in proportion.", "The states at the Fermi level are averaged over about 0.1 eV.", "A label such as In1 counts that element's sites, in the structure's order.", "Our list of phases has no other structure of this formula, so none was compared."], "values": {"formation_energy_eV_per_atom": -0.63, "energy_above_hull_meV_per_atom": 20, "cohesive_energy_eV_per_atom": 4.9, "band_gap_eV": 0.0, "states_at_fermi_level_per_eV_per_atom": 0.4, "unenhanced_sommerfeld_coefficient_mJ_per_K2_per_mol_of_atoms": 0.94, "density_g_per_cm3": 8.41, "volume_Å3_per_atom": 19.27, "magnetic_order": "none", "dimensions_of_bonding": 3, "is_polar": true, "nearest_neighbours_Å": {"Ti–Rh": 2.69, "Zr–Rh": 2.76, "Rh–In": 2.85}, "neighbours": {"Zr": "4 Rh (2 at 2.76 and 2 at 2.78 Å), 6 In (2 at 3.04, 2 at 3.17 and 2 at 3.18 Å) and 2 Zr at 3.26 Å", "Ti": "4 Rh at 2.69 Å, 6 In (2 at 2.98 and 4 at 3.14 Å) and 2 Ti at 3.26 Å", "Rh": "2 Ti at 2.69 Å, 4 Zr (2 at 2.76 and 2 at 2.78 Å), 3 In (1 at 2.85, 1 at 2.86 and 1 at 3.01 Å) and 2 Rh at 3.26 Å", "In1": "2 Rh at 2.85 Å, 2 Ti at 2.98 Å, 4 In (2 at 3.01 and 2 at 3.26 Å) and 4 Zr at 3.17 Å", "In2": "2 Rh at 2.86 and 3.01 Å, 4 In (1 at 2.94, 1 at 3.01 and 2 at 3.26 Å), 4 Zr (2 at 3.04 and 2 at 3.18 Å) and 2 Ti at 3.14 Å"}, "shortest_distances_of_other_pairs_Å": {"Zr–Ti": 3.83}, "lowest_mixture_of_other_formulas": [{"formula": "Zr3Rh2In3", "space_group": "P-62m", "share_of_atoms": 0.667, "formation_energy_eV_per_atom": -0.697, "structure_is_by_analogy": true}, {"formula": "Ti3Rh2In3", "space_group": "P-62m", "share_of_atoms": 0.333, "formation_energy_eV_per_atom": -0.554, "structure_is_from": "the Materials Project"}], "energy_above_that_mixture_meV_per_atom": 20}, "structure": {"cell": {"a": 3.256, "b": 12.837, "c": 7.376}, "sites": [["Zr", "4d", 0, 0.2116, 0], ["Ti", "2a", 0, 0, 0.3662], ["Rh", "4e", 0.5, 0.1615, 0.2928], ["In", "2b", 0.5, 0, 0.0281], ["In", "4e", 0.5, 0.1144, 0.6712]], "relaxed_in": "r²SCAN", "before_relaxation": {"source": "a calculated one from the Open Quantum Materials Database", "space_group": "Amm2", "cell": {"a": 3.261, "b": 12.912, "c": 7.422}, "sites": [["Zr", "4d", 0, 0.2107, 0], ["Ti", "2a", 0, 0, 0.3669], ["Rh", "4e", 0.5, 0.1612, 0.2937], ["In", "2b", 0.5, 0, 0.0297], ["In", "4e", 0.5, 0.1144, 0.6711]]}}, "notes_on_the_results": {"notes": ["The formation energy is relative to ω-Zr (lower in r²SCAN than its usual form), ω-Ti (lower in r²SCAN than its usual form), fcc Rh and tetragonal In.", "No lower state came from starting with parallel or opposed spins."]}, "run_times": {"relaxation_and_ground_state": ["The learned potential PET-MAD, first guess at the structure, which DFT may not use (8 atoms): 16 s on 4 vCPUs (AMD EPYC).", "r²SCAN single point, 10 runs (8 atoms): from 13 s (63 k-points, spin-polarised) to 35 s (600 k-points) on 4 vCPUs (AMD EPYC), summing to 3.2 min.", "r²SCAN single point, 4 runs (16 atoms, spin-polarised, light settings): from 18 s (112 k-points) to 34 s (168 k-points) on 16 vCPUs (AMD EPYC), summing to 1.7 min.", "r²SCAN relaxation, 2 runs (8 atoms): 11 s (275 k-points, 5 steps) and 20 s (600 k-points, 4 steps) on 16 vCPUs (AMD EPYC).", "r²SCAN single point with band energies (8 atoms, 288 k-points, bands at 250 k-points): 16 s on 16 vCPUs (AMD EPYC).", "Together these used 53 vCPU-minutes."]}}